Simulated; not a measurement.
{"material": "amorphous SiO₂/largely crystalline HfO₂ with an oxide layer of 75% Sr and 25% Mg", "family": "dipole layers between amorphous silica and largely crystalline hafnia", "design": {"dopant": "Mg", "codopant": "Sr", "share": 75}, "added_cations_1e14_per_cm2": {"Mg": 1.81, "Sr": 5.44}, "method": "Learned potentials made this structure. NEP89 quenched the two films, and PET-MAD relaxed them, and then, with every mass set to 25 u, melted the middle of the stack at 5000 K, held it at 3200 K for 4.5 ps, cooled it to 1400 K in 9 ps and then to 100 K, and relaxed it. r²SCAN in our DFT code at 500 eV (PAW, Γ point, dipole correction) then relaxed it for up to 12 steps, towards 0.12 eV/Å. Atoms tagged 0 stayed where the potentials put them, and those tagged 2 moved as one body. The undoped stacks' and crystalline oxides' values were calculated beforehand in our DFT code, with the same PAW files. A threshold shift is the vacuum step of a blank, which is the same stack with a layer of HfO₂, less this stack's.", "check_against_measurements": {"summary": "This method missed its check against measured shifts twice. At first, against the stack with no layer, only three of La, Al, Y, Mg and Sc had the right sign, where four were asked. The blank was brought in after that, and Ti, Ta, Sr and three lanthanides were tried, the last with Y standing in for them in the melt. Differences between layers were then 0.32 V off (root mean square), where 0.25 was allowed and predicting no change gives 0.44. Against the blank, ten of the 11 shifts were too negative, and two of the three measured as positive weren't reproduced. The most negative shift was about twice the largest reported for it, and for the four new elements with negative measured shifts, differences were no better than predicting none. So the check supports a large change's direction, and not its size. Most measured doses are unknown, and two values are inferred from abstracts. The other elements, and the gap, thickness and energy, are unchecked.", "properties": {"threshold shift": {"bar": "missed, with differences between layers 0.32 V off, where 0.25 was allowed and predicting no change gives 0.44, and two of three measured positive shifts not reproduced", "least_change_taken_as_resolved": "0.75 V"}}}, "limits": "There is no silicon channel, gate metal or fixed charge, and the layer was put at the interface by hand. The potentials have no explicit long-range electrostatics. PET-MAD's energies favour large dipoles more than r²SCAN's do, so it probably exaggerates differences between layers. The slab's free faces can set its gap. The melt's height is fixed by an assumed volume for each oxide, which the added thickness mostly repeats.", "zero_of_the_shifts": "The blank only adds HfO₂ to HfO₂, which should shift nothing, yet its vacuum step lies 0.26 ± 0.05 V from that of the stack with no layer, for an unknown cause. So the zero of these shifts is unsure by about that much, and those from the blank were mostly more negative than the measured ones.", "cells": 127, "threshold_shift_V": {"mean": -1.016, "standard_error": 0.078}, "added_thickness_angstrom": {"mean": 2.23, "standard_error": 0.024}, "slab_gap_r2SCAN_plus_HSE06_opening_eV": {"mean": 4.797, "standard_error": 0.05}, "energy_per_cation_from_crystalline_oxide_eV": {"mean": -0.839, "standard_error": 0.032}, "single_cells_shifts_V": [0.14, -1.77, -0.17, -1.93, -1.43, -1.03, -0.02, -1.19, -0.97, -2.3, -1.48, -1.68, -0.69, -0.19, 1.35, -1.4, -1.17, -1.89, -0.55, -1.05, -2.33, -0.88, -0.28, -1.81, -1.14, -0.55, -2.71, 0.04, -2.14, -0.95, -0.02, -1.02, -1.47, -0.65, -0.84, -0.91, -2.08, -0.95, -1.17, -0.25, 0.03, 0.51, -1.0, -1.61, -1.6, 0.91, -0.23, 0.74, -1.44, -0.78, -0.57, -0.84, -0.75, -0.87, -1.39, -0.64, -1.79, -0.32, -1.59, 0.18, -0.14, -2.04, 0.1, -1.6, -1.39, -2.11, -0.91, -1.67, -0.9, -1.82, 0.48, -0.49, -0.47, -1.29, -0.77, -1.51, -1.19, -1.67, -0.34, -2.5, -3.06, -2.32, 0.23, -0.2, -1.96, -0.65, -0.24, -1.98, 0.24, -1.39, 0.29, 0.43, -1.28, -0.34, -0.22, -0.43, -0.28, -2.74, -2.19, -2.97, -1.17, -0.51, -0.62, -0.1, -2.16, -1.68, -0.51, -1.61, -2.14, -0.77, 0.0, -1.21, -2.27, -3.02, -0.61, -1.34, -1.02, -1.28, -1.55, -0.41, 0.11, -0.01, -2.18, -1.37, -2.03, -1.21, -0.44], "report": "Means over 127 cells, each ± its standard error. Of its oxygens, 52% also bind Si and 54% Hf. Its depths have a standard deviation of 2.2 Å.\nSr: effective coordination number 5.2, with Sr–O bonds of 2.53 Å. Of its oxygens, 57% also bind Si and 53% Hf. Its depths have a standard deviation of 2.0 Å.\nAgainst the stack with no layer, Si–O–Si bridges change by −1.9 ± 0.2 a cell, and oxygens on just one Si by +3.9 ± 0.4. Against the blank, whose HfO₂ itself opens about two bridges, they change by +0.2 ± 0.2 and −0.2 ± 0.3.\nThickness added to the stack with no layer: +2.23 ± 0.02 Å. The melt was held 2.30 Å taller, by an assumed 31.7 Å³ for each added cation with its oxygen, so this thickness mostly repeats an input.\nGap of the whole slab: 4.80 ± 0.05 eV, against 5.09 in the blank. It is r²SCAN's mean of 3.74 eV, plus the 1.06 eV that HSE06 adds in 4 of the cells.\nIn r²SCAN the highest filled state lies 94% on O, with 34% in the two unmelted outer layers. In r²SCAN the lowest empty state lies 55% on O, 25% on Hf, 12% on Si, 6% on Sr, with 53% in the two unmelted outer layers. A state's shares are as our DFT code divides it among the atoms, and another division would give other shares.\nEnergy to take in a cation from MgO (space group 225, relaxed in r²SCAN in VASP) and SrO (space group 225, relaxed in r²SCAN in VASP): −0.84 ± 0.03 eV. It includes what the fast quench leaves in the glass.\nr²SCAN's root mean square force on the melted atoms was 0.24 eV/Å before it relaxed them. The largest force left in a cell has a median of 0.10 eV/Å, and is at most 1.84.", "run_times": ["melt and quench of 2 cells with the learned potential PET-MAD, 64 runs (160 atoms): 2,063 to 6,401 s each on 4 vCPUs (AMD EPYC, Intel Xeon).", "r²SCAN relaxation in our DFT code, 127 runs (160 atoms): 87 to 799 s each on 16 vCPUs (AMD EPYC, Intel Xeon).", "HSE06 single point in our DFT code, 4 runs (160 atoms): 402 to 529 s each on 16 vCPUs (AMD EPYC)."]}